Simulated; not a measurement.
{"material": "amorphous Sn₅₆Mg₂₃Zn₁₆W₅ oxide", "nominal_atomic_percent": {"Mg": 8.65, "O": 62.41, "Sn": 21.05, "W": 1.88, "Zn": 6.02}, "how_its_cells_were_made": "The learned potential PET-MAD-S 1.6 cooled 6 melts of about 100 atoms (starting temperature 3200 to 4100 K) at 70 to 89 K/ps, with its pressure corrected to DFT's, to 45% of their starting temperature, and then to 300 K in a few ps. VASP, in r²SCAN+rVV10 without spin, then relaxed each glass's atoms and volume at 0 K. Springs kept the hot anions from pairing. So fast a quench leaves more disorder than a real glass has, and the composition may really crystallise or unmix.", "cell": "Number 5 of 6. One cell's values scatter about the glass's.", "atoms_in_the_cell": {"Mg": 8, "O": 62, "Sn": 21, "W": 2, "Zn": 6}, "structure": {"method": "A learned potential's quench, last relaxed in r²SCAN+rVV10 by our DFT code.", "cubic_cell_side_angstrom": 10.727, "positions_angstrom": {"Mg": [[3.18, 7.26, 5.01], [3.37, 5.12, 8.3], [7.68, 1.16, 4.22], [6.74, 9.69, 9.35], [10.41, 4.45, 8.36], [1.25, 7.21, 7.19], [9.67, 10.11, 6.92], [1.15, 2.09, 8.21]], "O": [[4.68, 3.5, 8.05], [9.95, 2.57, 7.75], [1.87, 10.65, 0.49], [9.42, 2.09, 4.5], [6.14, 5.3, 0.19], [1.61, 4.02, 8.03], [6.12, 5.14, 5.25], [4.96, 6.42, 7.65], [3.65, 5.13, 10.32], [2.62, 8.63, 6.62], [1.42, 1.95, 6.07], [10.66, 6.51, 8.53], [8.81, 5.16, 9.32], [10.62, 7.75, 5.75], [0.53, 1.89, 10.15], [4.57, 2.17, 2.91], [5.18, 0.16, 10.37], [3.95, 0.08, 5.6], [10.5, 8.62, 10.44], [6.04, 7.14, 2.44], [3.11, 5.83, 3.52], [8.13, 2.26, 10.1], [2.34, 5.94, 6.2], [2.49, 6.89, 8.74], [9.16, 8.4, 7.67], [6.18, 10.37, 4.18], [8.57, 7.02, 1.17], [10.3, 4.83, 6.09], [9.52, 9.35, 3.09], [5.06, 4.53, 2.32], [1.43, 3.63, 4.06], [8.01, 6.14, 7.0], [4.55, 9.99, 2.06], [3.4, 2.39, 10.62], [4.97, 7.89, 5.01], [0.61, 10.63, 7.94], [8.07, 0.33, 6.27], [3.01, 1.28, 8.02], [3.11, 9.63, 9.06], [8.83, 3.99, 1.18], [2.15, 8.34, 3.59], [7.21, 9.3, 0.72], [2.19, 0.94, 3.12], [3.74, 3.62, 5.47], [7.72, 7.64, 4.94], [0.11, 2.19, 2.16], [10.71, 6.71, 3.34], [5.01, 8.19, 10.2], [9.69, 0.13, 0.81], [8.5, 5.22, 3.64], [7.55, 1.32, 2.24], [5.71, 2.94, 10.49], [8.86, 10.62, 8.9], [5.87, 9.01, 7.42], [6.04, 1.85, 5.32], [7.52, 3.3, 7.13], [2.7, 3.71, 1.64], [6.2, 0.9, 8.11], [2.52, 7.87, 0.79], [0.56, 10.46, 5.24], [0.67, 5.85, 0.96], [7.47, 7.63, 9.49]], "Sn": [[0.61, 1.7, 4.19], [5.65, 3.5, 6.32], [1.8, 1.88, 1.07], [1.71, 4.09, 6.01], [0.11, 10.58, 9.9], [9.12, 8.98, 1.2], [0.34, 8.8, 4.14], [1.93, 6.74, 2.29], [9.07, 2.0, 1.15], [6.23, 6.98, 6.2], [9.29, 6.34, 5.13], [6.46, 7.24, 0.53], [4.16, 0.42, 3.64], [2.28, 10.63, 6.76], [6.04, 10.7, 6.23], [9.66, 5.55, 1.98], [4.61, 1.71, 9.13], [8.19, 1.66, 8.18], [4.02, 8.09, 8.26], [3.6, 9.55, 0.29], [3.48, 3.81, 3.51]], "W": [[4.47, 4.0, 0.61], [8.8, 6.88, 8.49]], "Zn": [[6.24, 8.54, 3.65], [1.19, 7.15, 10.14], [7.52, 4.12, 10.29], [6.23, 0.34, 1.3], [6.51, 5.47, 3.33], [9.15, 3.23, 6.0]]}}, "density": {"method": "The volume that VASP's r²SCAN+rVV10 gave after the learned potential's quench.", "known_error": "It was 4% from the measured density (root mean square) in 45 oxide glasses and dense films.", "g_per_cm3": 5.97}, "thermal_conductivity": {"method": "Calculated by the harmonic theory of Allen and Feldman, in r²SCAN+rVV10 without spin, by our plane-wave PAW DFT code. That relaxed the cell's atoms again at its volume, to 0.003 eV/Å, and found its force constants by perturbation theory, at 500 eV and Γ. They were interpolated to 4×4×4 wavevectors, with the long-ranged forces of the Born charges. A mode's diffusivity sums its couplings to the others by the heat flux, and we gave that sum's delta function a Gaussian's standard deviation of 1.1 meV, which is four spacings of the lower half of the modes. The modes have Bose–Einstein statistics, and the structure is frozen at every temperature. Anharmonicity, the long free paths of sound waves, any electrons' heat and a film's interfaces are left out.", "known_error": "It usually reads low, and it failed its check on films. For about 55 bulk oxide glasses at room temperature, it gave a median 0.8 of the measured value, and 0.65 to 1.1 for eight in ten. About a quarter of those were measured as diffusivities, which we multiplied by our own heat capacities. For 19 oxide and nitride films the median was 0.8 too, but that range was 0.5 to 1.6, and it predicted the changes between one laboratory's films no better than assuming none. In–Zn and In–Ga–Zn oxides read 0.45 to 0.75, and no oxide of Hf or Zr could be checked. Other temperatures are nearly unchecked, and the cold values can be much lower still, as Si₃N₄'s was at 100 K.", "at_300_k_w_per_m_k": 0.789, "along_x_y_and_z_at_300_k_w_per_m_k": [0.781, 0.746, 0.84], "by_temperature_w_per_m_k": {"100 K": 0.421, "150 K": 0.568, "200 K": 0.67, "250 K": 0.74, "300 K": 0.789, "400 K": 0.849, "500 K": 0.882, "600 K": 0.902}}, "dielectric_response": {"method": "Perturbation theory in r²SCAN+rVV10 by our DFT code, on a shifted 2×2×2 mesh, with the ions' part from the harmonic modes at Γ. One soft mode can dominate that part in a cell.", "known_error": "These weren't themselves checked against measurements. In 356 oxide cells both constants were a median 2% above those of a method in VASP, whose static constant erred by about 25% against measured oxides. That one was 1.6 to 1.8 times too high for five of nine films with much La or Zr, and only 0.4 to 0.6 of the four highest measured constants, those of Nb₂O₅, SrTa₂O₆, LaLuO₃ and a bismuth borate.", "electronic_dielectric_constant": 4.03, "static_dielectric_constant": 14.0, "mean_born_charges_e": {"Mg": 2.19, "O": -2.01, "Sn": 3.98, "W": 5.21, "Zn": 2.21}}, "run_times": ["r²SCAN+rVV10 relaxation, perturbation theory with a field and Allen–Feldman sums in our DFT code (99 atoms): 556 s on 16 vCPUs (AMD EPYC)."]}